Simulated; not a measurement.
{"formula": "AgTi3Se6", "space_group": "R-3", "property": "electric field gradients and quadrupole couplings", "method": {"name": "r²SCAN", "program": "dft", "known_error": "In our tests on 74 crystals, 83 quadrupole couplings of various elements lay typically 10% from the measured ones, and within 25% four times in five, though small ones can be far off."}, "notes": ["The gradients are for atoms at rest. Vzz is the tensor's principal value of largest size. A coupling is the size of eQVzz/h, for the isotope's tabulated quadrupole moment Q (Stone, IAEA, INDC(NDS)-0833, 2021). A site's number counts its element's sites in the structure's order."], "caution": "Some of these results are doubtful; see the notes after them.", "structure": {"cell": {"a": 6.228, "c": 19.935}, "sites": [["Ag", "3a", 0, 0, 0], ["Ti", "3b", 0, 0, 0.5], ["Ti", "6c", 0, 0, 0.1654], ["Se", "18f", 0.001, 0.3406, 0.9095]], "relaxed_in": "r²SCAN", "starting_structure": "a calculated one from the Open Quantum Materials Database"}, "values": {"sites": {"Ag": {"Vzz_1e21_V_per_m2": -1.85, "asymmetry": 0.0}, "Ti1": {"Vzz_1e21_V_per_m2": -2.23, "asymmetry": 0.0, "Vzz_axis": "along c", "isotope": "49Ti", "quadrupole_coupling_size_MHz": 13.3, "highest_NQR_line_MHz": 2.85}, "Ti2": {"Vzz_1e21_V_per_m2": -1.96, "asymmetry": 0.0, "Vzz_axis": "along c", "isotope": "49Ti", "quadrupole_coupling_size_MHz": 11.7, "highest_NQR_line_MHz": 2.5}, "Se": {"Vzz_1e21_V_per_m2": 5.65, "asymmetry": 0.53}}}, "ground_state": {"method": "r²SCAN", "program": "dft", "energy_above_hull_meV_per_atom": 21, "magnetic_order": "none", "kind_of_order_is_decided_in_this_method": false}, "notes_on_the_results": {"notes": ["At Ag and Se, a coarser mesh of k-points may change the gradient by up to a quarter, or by 0.04 × 10²¹ V/m² where it is small.", "The remaining notes are on the crystal's structure and ground state.", "The magnetic order is undecided, since the lowest states are too close to rank with confidence."]}, "run_times": {"this_property": ["r²SCAN single point with electric field gradients, 2 runs (10 atoms): 13 s (800 k-points) and 28 s (1,960 k-points) on 16 vCPUs (AMD EPYC)."]}}